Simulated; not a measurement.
{"formula": "CaCTeO5", "space_group": "Pbca", "property": "elastic stiffness", "method": {"name": "r²SCAN, from the stresses under strains of about 1% with the atoms relaxed, at 0 K", "program": "dft", "known_error": "In our tests of r²SCAN on semiconductors and insulators without moments, the bulk modulus was typically 6% from the measured one (167 crystals), and the shear modulus 4%, mostly too high (57)."}, "notes": ["The constants are the independent ones, in Voigt's notation, with x along a and y in the plane of a and b.", "The first three moduli are a polycrystal's, as Hill's means of Reuss's and Voigt's bounds, and they give the sound speeds and the Debye temperature. The hydrostatic bulk modulus is a single crystal's, in the limit of zero pressure. The minimum conductivity is Cahill's estimate of what vibrations alone would carry in the same solid fully disordered, at high temperature, and isn't the crystal's.", "An elastically stable crystal can still have unstable vibrations.", "The values leave out spin–orbit coupling.", "The remaining notes are on the crystal's structure and ground state.", "The gap in r²SCAN is typically 20 to 30% too narrow, by our tests."], "structure": {"cell": {"a": 6.94, "b": 11.176, "c": 10.588}, "sites": [["Ca", "8c", 0.0189, 0.1721, 0.01], ["C", "8c", 0.2353, 0.2385, 0.2439], ["Te", "8c", 0.0922, 0.5154, 0.8665], ["O", "8c", 0.0213, 0.6086, 0.0263], ["O", "8c", 0.1426, 0.1391, 0.2252], ["O", "8c", 0.1572, 0.5031, 0.4194], ["O", "8c", 0.2199, 0.7301, 0.8574], ["O", "8c", 0.2272, 0.6961, 0.6492]], "relaxed_in": "r²SCAN", "starting_structure": "a measured one from the Crystallography Open Database"}, "values": {"bulk_modulus_GPa": 61.6, "shear_modulus_GPa": 32.7, "young_modulus_GPa": 83.3, "poisson_ratio": 0.27, "elastically_stable": true, "elastic_constants_GPa": {"C11": 65.7, "C12": 37.8, "C13": 51.7, "C22": 119, "C23": 47.7, "C33": 129, "C44": 31.8, "C55": 40.6, "C66": 40.9}, "density_g_per_cm3": 4.2, "hydrostatic_bulk_modulus_GPa": 57.8, "bulk_modulus_bounds_GPa": [57.8, 65.4], "shear_modulus_bounds_GPa": [30.9, 34.4], "universal_anisotropy_index": 0.7, "bulk_over_shear_modulus": 1.89, "young_moduli_along_x_y_z_GPa": [41.5, 93.8, 85.0], "linear_compressibilities_along_x_y_z_per_TPa": [11.6, 4.07, 1.59], "longitudinal_sound_speed_km_per_s": 5.0, "transverse_sound_speed_km_per_s": 2.79, "mean_sound_speed_km_per_s": 3.1, "debye_temperature_K": 395, "minimum_lattice_thermal_conductivity_W_per_m_K": 1.1}, "measured": ["Measured: density 4.171 g/cm³ (mroseite, X-ray density)."], "ground_state": {"method": "r²SCAN", "program": "dft", "energy_above_hull_meV_per_atom": 0, "magnetic_order": "none"}, "run_times": {"this_property": ["r²SCAN relaxation in a fixed cell for the elastic constants, 7 runs (64 atoms, 24 k-points): from 33 s (3 steps) to 88 s (8 steps) on 16 vCPUs (AMD EPYC), summing to 8.1 min."]}}